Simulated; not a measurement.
{"formula": "Bi2AlCrO6", "space_group": "R3", "property": "band gap and magnetic moments under pressure", "method": {"name": "r²SCAN+U (U = 1 eV on Cr), from cells of slightly less and more volume with the shape and atoms relaxed, at 0 K", "program": "dft", "known_error": "In our tests of r²SCAN on nine mostly stiff crystals without moments, the gap's dE/d ln V was on average 1.0 eV from the measured one and its dE/dP 7 meV per GPa, though a soft crystal's error per GPa can be many times that, and those tests say nothing of a magnet's slopes."}, "notes": ["The slopes leave out spin–orbit coupling, which can change them.", "The remaining notes are on the crystal's structure and ground state.", "In our tests on oxides, the gap in r²SCAN with a U missed measured ones by 0.5 eV on average, and was about as often too wide as too narrow.", "With spin–orbit coupling a gap in r²SCAN+U is usually too narrow, so it needn't be nearer the real one than the gap without.", "r²SCAN+U can choose the wrong magnetic order, or give one to a crystal that really has none."], "values": {"gap_slope_with_pressure_meV_per_GPa": -8.6, "gap_slope_with_log_volume_eV": 1.14, "least_direct_gap_slope_with_log_volume_eV": 1.05, "log_moment_slope_with_log_volume": 0.13, "hydrostatic_bulk_modulus_GPa": 133}, "structure": {"cell": {"a": 5.449, "c": 13.479}, "sites": [["Bi", "3a", 0, 0, 0], ["Bi", "3a", 0, 0, 0.4988], ["Al", "3a", 0, 0, 0.2235], ["Cr", "3a", 0, 0, 0.7219], ["O", "9b", 0.1171, 0.3399, 0.2932], ["O", "9b", 0.1217, 0.7676, 0.796]], "relaxed_in": "r²SCAN+U (U = 1 eV on Cr)", "starting_structure": "a calculated one from the Alexandria database"}, "ground_state": {"method": "r²SCAN+U", "program": "dft", "energy_above_hull_meV_per_atom": 39, "band_gap_eV": 2.75, "band_gap_with_spin_orbit_eV": 2.36, "magnetic_order": "antiferromagnetic"}, "notes_on_the_results": {"notes": ["With 2% less and more volume (steps of 0.02 in ln V), and the shape and atoms relaxed, in the same magnetic order, the pressure changes by +2.83 and −2.48 GPa, which is a bulk modulus of 133 GPa. Each 1% of volume changes a by 0.25% and c by 0.50%.", "The r²SCAN+U gap changes by −25 meV when squeezed and by +20 meV when stretched, so dE/d ln V is 1.14 eV and dE/dP is −8.6 meV per GPa.", "The least direct gap changes by −24 meV when squeezed and by +18 meV when stretched, so its dE/d ln V is 1.05 eV and its dE/dP is −7.9 meV per GPa.", "The integral of the spin density's size, which is 0.32 μB per atom, changes by −0.25% when squeezed and by +0.25% when stretched, so d ln m/d ln V is 0.13."]}, "run_times": {"this_property": ["r²SCAN+U relaxation in a fixed cell, 5 runs (20 atoms, 196 k-points, spin-polarised): from 31 s (3 steps) to 65 s (6 steps) on 16 vCPUs (AMD EPYC), summing to 3.7 min.", "r²SCAN+U single point with band energies, 3 runs (20 atoms, 196 k-points, bands at 37 k-points, spin-polarised): 19 to 22 s each on 16 vCPUs (AMD EPYC), summing to 62 s.", "Together these used 75 vCPU-minutes."]}}